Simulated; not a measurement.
{"formula": "Mg2InCr3S8", "space_group": "R-3m", "property": "infrared spectrum", "method": {"name": "r²SCAN, from the harmonic vibrations at Γ and the Born charges, with those charges from Berry phases, and with the electronic permittivity in HSE06", "program": "dft", "known_error": "In our tests of r²SCAN on 200 measured infrared and Raman lines of 41 crystals, half of the frequencies were within 1.6% and nine in ten within 7%, soft ones worst, but no intensity was compared with a measurement; none of those tests was on a magnet."}, "notes": ["In our tests HSE06's electronic permittivity was 5% below the measured one in MnO, and 7 to 25% below PBEsol+U's in four oxides.", "By symmetry, the optical modes are 4A1g + 5Eg, seen in Raman spectra alone; 6A2u + 8Eu, seen in infrared spectra alone; and 2A1u + A2g, seen in neither.", "Only a few kinds of bond are examined in naming a mode's motion, so it may also stretch others.", "The lines are at their harmonic, transverse frequencies. Stability away from Γ wasn't calculated. Intensities are areas, averaged over directions and for a mole of the formula as it's written. A relative one has the largest as 100, and is null where symmetry forbids the line. Brackets give the direction of the field that is absorbed. Only the main shares of the kinetic energy are given.", "The remaining notes are on the crystal's structure and ground state.", "r²SCAN can choose the wrong magnetic order, or give one to a crystal that really has none."], "caution": "Some of these results are doubtful; see the notes after them.", "values": {"infrared_active_lines": 14, "strongest_line_cm-1": 369, "its_intensity_km_per_mol": 1255, "total_intensity_km_per_mol": 5056, "highest_polar_longitudinal_frequency_cm-1": 407, "lines": [{"frequency_cm-1": 88, "symmetry": "Eu (⊥ c)", "relative_intensity": 4, "raman_active": false, "kinetic_energy": "In 59%, S 22%, Cr 19%"}, {"frequency_cm-1": 112, "symmetry": "A2u (∥ c)", "relative_intensity": 0, "raman_active": false, "kinetic_energy": "In 48%, S 23%, Mg 21%"}, {"frequency_cm-1": 128, "symmetry": "A1u", "relative_intensity": null, "raman_active": false, "kinetic_energy": "Cr 52%, S 48%"}, {"frequency_cm-1": 146, "symmetry": "Eu (⊥ c)", "relative_intensity": 6, "raman_active": false, "kinetic_energy": "S 42%, Cr 35%, Mg 22%"}, {"frequency_cm-1": 176, "symmetry": "A1g", "relative_intensity": null, "raman_active": true, "kinetic_energy": "Mg 53%, S 47%"}, {"frequency_cm-1": 179, "symmetry": "Eu (⊥ c)", "relative_intensity": 0, "raman_active": false, "kinetic_energy": "Cr 58%, S 29%"}, {"frequency_cm-1": 187, "symmetry": "Eg", "relative_intensity": null, "raman_active": true, "kinetic_energy": "S 50%, Mg 50%"}, {"frequency_cm-1": 211, "symmetry": "Eg", "relative_intensity": null, "raman_active": true, "kinetic_energy": "S 100%"}, {"frequency_cm-1": 227, "symmetry": "A2g", "relative_intensity": null, "raman_active": false, "kinetic_energy": "S 100%", "motion": "stretches Cr–S"}, {"frequency_cm-1": 232, "symmetry": "Eg", "relative_intensity": null, "raman_active": true, "kinetic_energy": "S 99%", "motion": "stretches Cr–S"}, {"frequency_cm-1": 249, "symmetry": "A2u (∥ c)", "relative_intensity": 51, "raman_active": false, "kinetic_energy": "S 47%, In 28%"}, {"frequency_cm-1": 266, "symmetry": "Eu (⊥ c)", "relative_intensity": 0, "raman_active": false, "kinetic_energy": "S 60%, Cr 28%", "motion": "stretches Cr–S"}, {"frequency_cm-1": 276, "symmetry": "Eu (⊥ c)", "relative_intensity": 25, "raman_active": false, "kinetic_energy": "S 75%, Cr 19%", "motion": "stretches Cr–S"}, {"frequency_cm-1": 284, "symmetry": "Eg", "relative_intensity": null, "raman_active": true, "kinetic_energy": "S 91%", "motion": "stretches Cr–S"}, {"frequency_cm-1": 286, "symmetry": "A2u (∥ c)", "relative_intensity": 12, "raman_active": false, "kinetic_energy": "Cr 54%, Mg 37%"}, {"frequency_cm-1": 288, "symmetry": "A1u", "relative_intensity": null, "raman_active": false, "kinetic_energy": "S 52%, Cr 48%", "motion": "stretches Cr–S"}, {"frequency_cm-1": 291, "symmetry": "A1g", "relative_intensity": null, "raman_active": true, "kinetic_energy": "S 90%"}, {"frequency_cm-1": 300, "symmetry": "Eu (⊥ c)", "relative_intensity": 42, "raman_active": false, "kinetic_energy": "S 49%, Cr 42%", "motion": "stretches Cr–S"}, {"frequency_cm-1": 304, "symmetry": "Eu (⊥ c)", "relative_intensity": 95, "raman_active": false, "kinetic_energy": "Cr 59%, Mg 24%, S 16%", "motion": "stretches Cr–S"}, {"frequency_cm-1": 306, "symmetry": "A2u (∥ c)", "relative_intensity": 11, "raman_active": false, "kinetic_energy": "Cr 68%, S 27%", "motion": "stretches Cr–S"}, {"frequency_cm-1": 339, "symmetry": "A2u (∥ c)", "relative_intensity": 24, "raman_active": false, "kinetic_energy": "S 73%, Cr 23%", "motion": "stretches Cr–S"}, {"frequency_cm-1": 344, "symmetry": "A1g", "relative_intensity": null, "raman_active": true, "kinetic_energy": "S 76%, Mg 24%", "motion": "stretches Mg–S"}, {"frequency_cm-1": 369, "symmetry": "Eu (⊥ c)", "relative_intensity": 100, "raman_active": false, "kinetic_energy": "S 63%, Mg 23%", "motion": "stretches Mg–S and Cr–S"}, {"frequency_cm-1": 370, "symmetry": "Eg", "relative_intensity": null, "raman_active": true, "kinetic_energy": "S 59%, Mg 41%", "motion": "stretches Mg–S"}, {"frequency_cm-1": 375, "symmetry": "A2u (∥ c)", "relative_intensity": 30, "raman_active": false, "kinetic_energy": "S 77%", "motion": "stretches Mg–S and Cr–S"}, {"frequency_cm-1": 382, "symmetry": "A1g", "relative_intensity": null, "raman_active": true, "kinetic_energy": "S 87%", "motion": "stretches Mg–S"}]}, "structure": {"cell": {"a": 7.269, "c": 18.119}, "sites": [["Mg", "6c", 0, 0, 0.3748], ["In", "3a", 0, 0, 0], ["Cr", "9d", 0.5, 0, 0.5], ["S", "6c", 0, 0, 0.2376], ["S", "18h", 0.1556, 0.8444, 0.0933]], "relaxed_in": "r²SCAN", "starting_structure": "a calculated one from the Materials Project"}, "ground_state": {"method": "r²SCAN", "program": "dft", "energy_above_hull_meV_per_atom": 18, "magnetic_order": "antiferromagnetic"}, "notes_on_the_results": {"notes": ["The second strongest line, at 304 cm⁻¹, is 95% as strong as the strongest, so a small error could make them change places.", "The Born charges, as means over directions and each element's atoms, are 2.30 for Mg, 3.28 for In, 2.23 for Cr and −1.82 for S. A line's dipole needn't follow from the mean Born charges, since their principal values run from 2.38 to 5.09 for In and from 1.19 to 3.63 for Cr.", "The remaining notes are on the crystal's structure and ground state.", "Without a U, the gap in r²SCAN of a compound with moments on an open d shell can be several times too narrow."]}, "run_times": {"this_property": ["r²SCAN finite-difference Γ-point phonons with their ground state (28 atoms, 32 k-points, spin-polarised): 5.0 min on 16 vCPUs (AMD EPYC).", "r²SCAN single point with Berry-phase polarisation, 12 runs (28 atoms, 4×4×4 k-mesh, spin-polarised): 17 to 50 s each on 16 vCPUs, summing to 7.2 min.", "HSE06 single point (28 atoms, 16 k-points, spin-polarised): 45 s on 16 vCPUs (AMD EPYC).", "HSE06 DFPT permittivity and Born charges with their ground state (28 atoms, 16 k-points, further k-points of its own for the field's response, spin-polarised): 18 min on 32 vCPUs (Intel Xeon).", "Together these used 13 vCPU-hours."]}}